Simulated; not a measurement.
{"formula": "In7RhGeO8", "space_group": "F-43m", "property": "electronic permittivity and Born charges", "method": {"name": "HSE06 perturbation theory, with the ions held, on the structure from r²SCAN", "program": "dft", "known_error": "In our tests of HSE06 on 19 crystals without moments, the electronic permittivity was typically 2% from the measured one, and at worst 35% too low."}, "notes": ["The indices and the reflectance, at normal incidence, hold well below the gap and above the vibrations, and the polarisability is by Clausius and Mossotti's relation.", "Tensors have x along a and y in the plane of a and b, and a Born tensor is that of the atom at its site's listed position, with a row for each direction of the field. An element's sites are numbered in the structure's order.", "The structure's stability wasn't tested in HSE06.", "The remaining notes are on the crystal's structure and ground state.", "The gap of an oxide of Zn, Cd, In or tetravalent Sn in r²SCAN is often half the real one."], "caution": "Some of these results are doubtful; see the notes after them.", "structure": {"cell": {"a": 10.143}, "sites": [["In", "4a", 0, 0, 0], ["In", "24g", 0.4994, 0.25, 0.25], ["Rh", "4c", 0.25, 0.25, 0.25], ["Ge", "4b", 0.5, 0.5, 0.5], ["O", "16e", 0.6012, 0.6012, 0.6012], ["O", "16e", 0.8796, 0.8796, 0.8796]], "relaxed_in": "r²SCAN", "starting_structure": "a guess, made by putting other elements into another crystal's structure, and relaxing or resizing it with learned potentials"}, "values": {"electronic_permittivity": 6.14, "refractive_index": 2.48, "principal_refractive_indices": [2.477, 2.477, 2.477], "birefringence": 0.0, "reflectance_below_the_gap": 0.18, "electronic_polarisability_Å3_per_formula_unit": 39.3, "electronic_permittivity_tensor": [[6.14, 0, 0], [0, 6.14, 0], [0, 0, 6.14]], "born_charges_e": [{"site": "In1", "mean": 3.39}, {"site": "In2", "mean": 3.03, "tensor": [[3.41, 0, 0], [0, 2.84, -0.03], [0, -0.03, 2.84]]}, {"site": "Rh", "mean": -3.27}, {"site": "Ge", "mean": 3.28}, {"site": "O1", "mean": -2.62, "tensor": [[-2.62, 0.05, 0.05], [0.05, -2.62, 0.05], [0.05, 0.05, -2.62]]}, {"site": "O2", "mean": -2.78, "tensor": [[-2.78, 0.4, 0.4], [0.4, -2.78, 0.4], [0.4, 0.4, -2.78]]}]}, "ground_state": {"method": "r²SCAN", "program": "dft", "energy_above_hull_meV_per_atom": 0, "magnetic_order": "none"}, "notes_on_the_results": {"notes": ["Where the gap without exact exchange is narrow or closed, as it is here, HSE06's electronic permittivity can be far off."]}, "run_times": {"this_property": ["HSE06 single point (17 atoms, 3×3×3 k-mesh): 19 s on 16 vCPUs (AMD EPYC).", "HSE06 DFPT permittivity and Born charges with their ground state (17 atoms, 3×3×3 k-mesh, further k-points of its own for the field's response): 95 s on 16 vCPUs (AMD EPYC).", "Together these used 30 vCPU-minutes."]}}